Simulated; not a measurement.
{"material": "amorphous Ge₁₁Se₅₂Te₃₇", "family": "selector and phase-change alloys", "design": {"base": "Se", "second": "Te", "second_percent": 37, "third": "Ge", "third_percent": 11, "fourth": null, "fourth_percent": 0}, "nominal_atomic_percent": {"Ge": 11.0, "Se": 52.0, "Te": 37.0}, "method": "One cell of this glass, which learned potentials quenched from the melt and DFT then relaxed. One cell's values scatter about the glass's. The melts were cooled under a load, which was chosen to bring six trial glasses near their measured densities. So fast a quench leaves more disorder than a real glass has, and the composition may really crystallise or unmix. VASP then calculated the cells in r²SCAN+rVV10 at one k-point, without spin. A cell counts as relaxed if no force is over 0.15 eV/Å. A learned potential proposes how the ions follow a strain or a field, and directions in which it slides are pinned. That can leave one cell's modulus a fifth too high. The moduli are Voigt's averages, an upper bound. Neighbours are counted within 0.4 Å of the sum of their covalent radii but not across four-membered rings, and their means are over the atoms. The mean bond length averages each kind of bond's median. The formation energy is from the elements' crystals and molecules, whose runs had their own cutoff and k-meshes, with no correction. The electrons' responses are plain r²SCAN's. The spectrum is of independent electrons on a finer mesh, with the empty bands raised by HSE06's shift. Tauc's line is fitted where α is 100,000 to 400,000 per cm. The index is at 1550 nm, from that spectrum alone. The index leaves out the defects' absorption, below the Tauc gap or under 0.25 eV in r²SCAN. A nearly gapless cell's index can be a fifth from the others'.", "check_against_measurements": {"summary": "Against measurements on chalcogenide films and glasses, this method's mean error, and its root-mean-square error in a change, were: density 3% low and 4% (32 cases, and 1 with no value); Young's modulus 14% low and 20% (32 cases); index 7% high and 11% (18 cases); dielectric constant κ 4% high and 24% (8 cases, and 2 with no value); Tauc gap 22% low and 29% (27 cases). Over amorphous materials of all sorts, they were 1% high and 2% for 50 bond lengths, and 1% high and 13% for 53 coordination numbers. Between like materials the Tauc gap did no better than predicting no change. There were too few cases to judge dielectric constant κ. No formation energy or thermal conductivity was compared.", "properties": {"density": {"bar": "met", "least_change_taken_as_resolved": "10%"}, "Young's modulus": {"bar": "missed, with an error in a change of 20%, against a bar of 13% and 44% for predicting no change", "least_change_taken_as_resolved": "22%"}, "refractive index": {"bar": "missed, with an error in a change of 11%, against a bar of 3.5% and 22% for predicting no change", "least_change_taken_as_resolved": "13%"}, "mean bond length": {"bar": "missed, with an error in a change of 2.7% among films, against a bar of 2% and 22% for predicting no change", "least_change_taken_as_resolved": "4%"}, "mean coordination number": {"bar": "missed, with an error in a change of 13% (15% among films), against a bar of 10% and 69% for predicting no change", "least_change_taken_as_resolved": "17%"}}, "failed": {"Tauc gap, between like materials": "an error in a change of 29%, against a bar of 9% and 24% for predicting no change"}}, "atoms_in_the_cell": {"Ge": 11, "Se": 52, "Te": 37}, "density_g_per_cm3": 4.905, "youngs_modulus_gpa": 18.14, "mean_coordination": 2.32, "mean_bond_length_angstrom": 2.546, "formation_energy_ev_per_atom": 0.004, "refractive_index": 3.367, "tauc_gap_ev": 1.01, "bulk_modulus_gpa": 14.044, "shear_modulus_gpa": 7.06, "hse06_gap_between_levels_at_gamma_ev": 1.237, "failures": ["It gave no response to a field. The electrons didn't reach self-consistency."], "structure_from_the_learned_potential": {"cubic_cell_side_angstrom": 14.878, "positions_angstrom": {"Ge": [[11.45, 6.12, 7.927], [8.801, 11.989, 11.449], [5.776, 6.744, 12.839], [10.399, 1.273, 4.095], [8.969, 8.649, 2.738], [10.313, 13.139, 6.096], [9.904, 6.596, 5.445], [12.24, 13.546, 2.929], [8.009, 8.802, 12.521], [5.045, 13.6, 3.055], [6.587, 11.914, 6.004]], "Se": [[5.402, 5.433, 14.836], [7.905, 7.185, 4.329], [11.599, 6.376, 3.749], [12.675, 3.742, 12.517], [8.607, 9.827, 10.494], [8.436, 2.591, 4.068], [9.926, 4.659, 6.791], [3.809, 1.745, 14.77], [9.549, 9.323, 14.305], [2.162, 5.271, 8.723], [3.128, 3.515, 4.864], [5.183, 0.36, 4.835], [12.859, 14.668, 14.483], [8.806, 10.982, 2.851], [10.127, 14.478, 2.45], [2.864, 13.782, 2.08], [13.543, 2.554, 9.502], [4.215, 0.46, 12.678], [0.377, 1.609, 12.246], [3.012, 11.512, 12.433], [5.433, 12.857, 9.541], [14.494, 10.445, 7.89], [1.264, 2.428, 3.971], [11.907, 12.009, 4.732], [5.785, 9.077, 13.3], [9.437, 13.51, 9.712], [10.717, 8.182, 7.0], [7.665, 10.077, 6.889], [10.624, 11.865, 13.043], [6.943, 12.805, 12.563], [0.974, 12.59, 12.907], [13.718, 0.581, 3.521], [5.338, 11.415, 3.979], [12.164, 0.618, 9.86], [8.847, 2.696, 9.977], [8.583, 7.503, 0.726], [4.253, 6.218, 11.111], [4.772, 12.827, 7.278], [6.137, 4.969, 6.249], [12.298, 11.017, 11.515], [13.623, 5.677, 6.93], [7.901, 1.817, 8.032], [11.285, 8.68, 3.368], [12.303, 2.516, 3.434], [0.374, 4.037, 2.411], [10.892, 0.573, 6.345], [2.59, 7.784, 0.455], [8.064, 13.704, 5.562], [13.457, 7.126, 13.112], [8.017, 6.465, 12.087], [11.687, 6.069, 10.197], [6.648, 14.069, 1.372]], "Te": [[1.956, 14.757, 6.257], [3.256, 11.257, 9.919], [7.757, 2.798, 14.665], [12.838, 6.546, 0.608], [14.091, 14.672, 6.667], [0.122, 5.126, 12.512], [1.6, 10.084, 0.848], [10.921, 11.882, 8.296], [2.412, 2.0, 9.222], [14.063, 9.518, 2.08], [1.527, 14.672, 10.676], [2.264, 7.393, 12.204], [7.746, 11.83, 0.525], [8.941, 3.959, 1.922], [3.126, 6.536, 2.748], [1.306, 13.114, 3.981], [7.934, 0.724, 11.53], [2.324, 7.677, 7.896], [14.771, 9.555, 5.446], [13.299, 12.337, 0.879], [2.534, 10.238, 4.872], [14.431, 5.575, 9.573], [12.145, 3.789, 0.071], [0.604, 6.153, 3.791], [5.597, 2.869, 7.635], [13.816, 2.909, 6.945], [9.702, 1.037, 13.62], [5.402, 8.87, 7.799], [4.211, 7.902, 5.036], [3.277, 4.099, 14.224], [14.273, 10.452, 13.047], [4.845, 2.031, 10.852], [5.042, 2.552, 3.503], [6.748, 6.522, 8.225], [13.735, 13.552, 9.303], [0.27, 0.898, 14.656], [0.866, 9.13, 9.873]]}}, "structure_relaxed_by_dft": {"cubic_cell_side_angstrom": 14.826, "positions_angstrom": {"Ge": [[11.269, 5.993, 8.14], [8.772, 11.801, 11.354], [5.748, 6.553, 12.918], [10.311, 1.236, 4.089], [9.044, 8.541, 2.771], [10.264, 13.033, 6.111], [9.872, 6.478, 5.548], [12.095, 13.401, 2.894], [8.056, 8.588, 12.45], [5.045, 13.485, 2.924], [6.528, 11.883, 6.003]], "Se": [[5.295, 5.261, 0.075], [7.927, 7.062, 4.322], [11.638, 6.261, 3.912], [13.314, 3.585, 12.536], [8.643, 9.612, 10.405], [8.399, 2.618, 4.052], [9.807, 4.539, 6.904], [4.066, 1.53, 14.442], [9.602, 9.162, 14.228], [2.049, 5.487, 8.768], [3.18, 3.487, 4.572], [5.249, 0.335, 4.649], [12.842, 14.519, 14.361], [8.89, 10.89, 2.783], [10.004, 14.375, 2.434], [2.853, 13.775, 1.988], [13.333, 2.574, 9.462], [3.927, 0.407, 12.311], [0.523, 2.251, 13.175], [3.028, 11.567, 12.447], [5.695, 12.764, 9.583], [14.493, 10.754, 7.666], [1.188, 2.484, 3.858], [11.859, 11.918, 4.736], [5.842, 8.914, 13.276], [9.404, 13.393, 9.688], [10.605, 8.068, 7.144], [7.671, 10.052, 6.844], [10.613, 11.725, 12.944], [6.858, 12.503, 12.456], [0.953, 12.726, 12.796], [13.586, 0.513, 3.536], [5.39, 11.344, 3.905], [12.032, 0.683, 9.697], [8.546, 2.675, 10.011], [8.676, 7.363, 0.761], [4.09, 6.152, 11.23], [4.802, 12.849, 7.333], [6.097, 4.93, 6.251], [12.276, 10.845, 11.428], [13.472, 5.641, 7.09], [7.829, 1.746, 7.992], [11.338, 8.565, 3.516], [12.213, 2.43, 3.345], [0.184, 4.179, 2.42], [10.879, 0.526, 6.316], [2.766, 7.798, 0.515], [8.037, 13.653, 5.579], [13.288, 7.321, 13.211], [7.989, 6.234, 12.093], [11.505, 5.957, 10.401], [6.666, 13.889, 1.236]], "Te": [[1.982, 14.758, 6.099], [3.487, 11.303, 9.978], [7.73, 2.616, 14.741], [12.833, 6.341, 0.666], [14.061, 14.658, 6.52], [0.579, 5.986, 12.545], [1.632, 10.046, 0.88], [10.957, 11.825, 8.298], [2.12, 2.15, 8.961], [14.021, 9.36, 2.006], [1.265, 14.766, 10.51], [2.548, 8.017, 12.036], [7.71, 11.612, 0.49], [8.924, 3.994, 1.922], [3.152, 6.487, 2.743], [1.392, 12.987, 3.932], [7.744, 0.619, 11.544], [2.301, 7.837, 7.77], [14.716, 9.641, 5.289], [13.225, 12.219, 0.851], [2.601, 10.205, 4.772], [14.384, 5.77, 9.67], [11.746, 3.928, 14.428], [0.611, 6.249, 3.818], [5.526, 2.734, 7.462], [13.77, 2.953, 6.904], [9.605, 0.836, 13.556], [5.395, 8.843, 7.735], [4.293, 7.848, 5.034], [3.148, 3.877, 14.302], [14.311, 10.545, 12.97], [4.594, 2.016, 10.425], [5.048, 2.454, 3.207], [6.619, 6.425, 8.288], [13.855, 13.62, 9.248], [14.67, 1.203, 0.507], [0.825, 9.393, 9.596]]}}, "run_times": ["melt and quench on a learned NEP in LAMMPS, and an anneal on PET-MAD-S 1.6, 6 runs (100 atoms): 1,525 to 1,593 s each on 4 vCPUs (AMD EPYC).", "r²SCAN+rVV10 relaxation in VASP, 6 runs (100 atoms): 735 to 3,504 s each on 16 vCPUs (AMD EPYC, Intel Xeon).", "r²SCAN response to a field in VASP, with no result, 3 runs: 88 to 6,719 s each on 16 vCPUs (Intel Xeon).", "r²SCAN+rVV10 elastic constants in VASP, 6 runs (100 atoms): 988 to 3,037 s each on 16 vCPUs (AMD EPYC, Intel Xeon).", "HSE06 levels in VASP, 4 runs (100 atoms): 202 to 309 s each on 16 vCPUs (AMD EPYC, Intel Xeon).", "r²SCAN optical spectrum in VASP, 4 runs (100 atoms): 716 to 972 s each on 16 vCPUs (AMD EPYC, Intel Xeon).", "r²SCAN response to a field in VASP (100 atoms): 3,190 s on 16 vCPUs (AMD EPYC).", "r²SCAN+rVV10 force constants in VASP (100 atoms): 1,777 s on 16 vCPUs (AMD EPYC)."]}